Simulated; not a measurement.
{"formula": "CaYAuS3", "space_group": "Cmcm", "property": "Mössbauer parameters", "of": {"nucleus": "197Au"}, "method": {"name": "r²SCAN", "program": "dft", "known_error": "Those of linear gold(I) were 11 to 38% too small, and those of square-planar gold(III) up to 1.9 mm/s off, most of all where the measured one is near zero."}, "notes": ["Spin–orbit coupling is left out, which can move the gradients at and beside Au. In our tests it moved some heavy elements' by next to nothing, and Bi's in Bi₂Se₃ by over half.", "The remaining notes are on the crystal's structure and ground state.", "The gap in r²SCAN is typically 20 to 30% too narrow, by our tests."], "structure": {"cell": {"a": 3.908, "b": 12.927, "c": 10.347}, "sites": [["Ca", "4c", 0, 0.2416, 0.25], ["Y", "4a", 0, 0, 0], ["Au", "4c", 0, 0.5287, 0.25], ["S", "4c", 0, 0.9011, 0.25], ["S", "8f", 0, 0.3561, 0.5616]], "relaxed_in": "r²SCAN", "starting_structure": "a calculated one from the Open Quantum Materials Database"}, "values": {"sites": {"Au": {"isomer_shift_mm_per_s": null, "quadrupole_splitting_mm_per_s": 1.71, "Vzz_1e21_V_per_m2": 14.7, "asymmetry": 0.78, "Vzz_axis": "along a"}}}, "ground_state": {"method": "r²SCAN", "program": "dft", "energy_above_hull_meV_per_atom": 138, "magnetic_order": "none"}, "notes_on_the_results": {"notes": ["The parameters are for atoms at rest. Velocities are for the γ ray of 77.3 keV. The splitting has the sign of eQVzz, for the ground level's tabulated quadrupole moment Q of +547 mb (Stone, IAEA, INDC(NDS)-0833, 2021).", "At Au the isomer shift comes out as −0.85 mm/s.", "By Löwdin's projections in the DFT code, Au's d orbitals hold 9.68 electrons, and dxy + dx²−y² − (dxz + dyz)/2 − dz² is −0.02, with z along the axis of Vzz. These counts move charge from anions to cations, so they compare only between sites with like neighbours, and to about 0.03 electron. A positive imbalance makes Vzz more positive, but uneven p orbitals, which aren't counted, often outweigh it.", "The isomer shift is against a source in Pt, from the density at the nucleus by a straight line that is fitted to the measured shifts of 12 sites. It misses those by nearly a fifth of their range, so the shift isn't given as a value."]}, "run_times": {"this_property": ["r²SCAN single point with electric field gradients (12 atoms, 180 k-points): 39 s on 4 vCPUs (Intel Xeon).", "r²SCAN single point (12 atoms, 180 k-points): 19 s on 4 vCPUs (AMD EPYC).", "Together these used 3.9 vCPU-minutes."]}}